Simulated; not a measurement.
{"material": "amorphous Si₅₂B₃₆Sr₁₂ oxide", "nominal_atomic_percent": {"B": 13.33, "O": 62.96, "Si": 19.26, "Sr": 4.44}, "how_its_cells_were_made": "The learned potential PET-MAD-S 1.6 cooled 6 melts of about 100 atoms (starting temperature 4100 to 4500 K) at 110 to 120 K/ps, with its pressure corrected to DFT's, to 45% of their starting temperature, and then to 300 K in a few ps. VASP, in r²SCAN+rVV10 without spin, then relaxed each glass's atoms and volume at 0 K. Springs kept the hot anions from pairing. So fast a quench leaves more disorder than a real glass has, and the composition may really crystallise or unmix.", "caution": "Some of these results are doubtful; see the notes after them.", "cells": 6, "density": {"method": "The volume that VASP's r²SCAN+rVV10 gave after the learned potential's quench.", "known_error": "It was 4% from the measured density (root mean square) in 45 oxide glasses and dense films.", "g_per_cm3": 2.47}, "thermal_conductivity": {"method": "Calculated by the harmonic theory of Allen and Feldman, in r²SCAN+rVV10 without spin, by our plane-wave PAW DFT code. That relaxed each cell's atoms again at its volume, to 0.003 eV/Å, and found its force constants by perturbation theory, at 500 eV and Γ. They were interpolated to 4×4×4 wavevectors, with the long-ranged forces of the Born charges. A mode's diffusivity sums its couplings to the others by the heat flux, and we gave that sum's delta function a Gaussian's standard deviation of 1.6 meV, which is four spacings of the lower half of the modes. The modes have Bose–Einstein statistics, and the structure is frozen at every temperature. Anharmonicity, the long free paths of sound waves, any electrons' heat and a film's interfaces are left out.", "known_error": "It usually reads low, and it failed its check on films. For about 55 bulk oxide glasses at room temperature, it gave a median 0.8 of the measured value, and 0.65 to 1.1 for eight in ten. About a quarter of those were measured as diffusivities, which we multiplied by our own heat capacities. For 19 oxide and nitride films the median was 0.8 too, but that range was 0.5 to 1.6, and it predicted the changes between one laboratory's films no better than assuming none. In–Zn and In–Ga–Zn oxides read 0.45 to 0.75, and no oxide of Hf or Zr could be checked. Other temperatures are nearly unchecked, and the cold values can be much lower still, as Si₃N₄'s was at 100 K.", "numerical_tests": "In tests on three to fourteen oxide cells each, other k-points, a higher cutoff or HSE06 moved the value at 300 K by under 2%. Twice the atoms moved Al₂O₃'s by 2%, and SiO₂'s by −1 ± 8%. VASP's force constants, with our own sum, agreed within 3% in two cells.", "cautions": ["Some of these results are doubtful; see the notes after them."], "at_300_k_w_per_m_k": 0.665, "its_standard_error_over_the_cells": 0.02, "by_cell_at_300_k_w_per_m_k": {"1": 0.69, "2": 0.696, "3": 0.642, "4": 0.704, "5": 0.564, "6": 0.693}, "thermal_diffusivity_at_300_k_mm2_per_s": 0.384, "by_temperature_w_per_m_k": {"100 K": 0.349, "150 K": 0.468, "200 K": 0.553, "250 K": 0.616, "300 K": 0.665, "400 K": 0.734, "500 K": 0.78, "600 K": 0.812}, "notes_on_the_results": {"cautions": ["In cells 4 and 5, some interpolated modes away from Γ are imaginary, and are left out."]}}, "minimum_thermal_conductivity": {"method": "Cahill and Pohl's formula, for comparison, with the speeds of sound from Voigt's averages of VASP's r²SCAN+rVV10 elastic constants. For those a learned potential proposed how the ions follow a strain.", "known_error": "For about 75 oxides and nitrides, the value at 300 K was a median 1.0 times the measured one, and 0.7 to 1.6 for eight in ten. Such cells' Young's moduli average about a fifth under the measured ones, so the speeds are probably a tenth low.", "longitudinal_and_transverse_speeds_km_per_s": [4.76, 2.79], "at_300_k_w_per_m_k": 0.9, "at_high_temperature_w_per_m_k": 0.99}, "thermodynamics": {"method": "Our harmonic sums over the same r²SCAN+rVV10 modes of our DFT code, at constant volume.", "known_error": "They weren't checked against measurements. They leave out anharmonicity, expansion, the glass transition and the configurational entropy.", "heat_capacity_j_per_g_k": {"100 K": 0.278, "150 K": 0.41, "200 K": 0.522, "250 K": 0.618, "300 K": 0.701, "400 K": 0.83, "500 K": 0.921, "600 K": 0.986}, "vibrational_entropy_at_300_k_j_per_k_and_mole_of_atoms": 15.1, "zero_point_energy_mev_per_atom": 108.0}, "vibrations": {"method": "Our sums over the same harmonic r²SCAN+rVV10 modes and Allen–Feldman diffusivities of our DFT code, with the cells pooled. A participation ratio is 1 where all atoms share a mode's energy equally.", "known_error": "They weren't checked against measurements. In four cells of various glasses, VASP's wavenumbers agreed within about 5 cm⁻¹ (root mean square). So small a cell describes the lowest band poorly, and overstates a localised mode's participation ratio.", "columns": ["per cent of the modes", "their mean diffusivity in mm²/s", "per cent of the conductivity at 300 K", "their mean participation ratio at Γ", "per cent of the infrared intensity at Γ, by the Born charges of every cell"], "by_wavenumber_per_cm": {"0 to 100": [8.4, 0.638, 23.9, 0.28, 0.3], "100 to 200": [12.6, 0.483, 26.1, 0.38, 0.9], "200 to 300": [10.3, 0.401, 16.5, 0.41, 1.1], "300 to 400": [10.3, 0.362, 13.3, 0.41, 2.5], "400 to 500": [9.8, 0.3, 9.1, 0.41, 6.3], "500 to 600": [6.2, 0.196, 3.2, 0.31, 3.3], "600 to 700": [6.8, 0.19, 2.7, 0.25, 3.3], "700 to 800": [5.9, 0.233, 2.3, 0.27, 3.9], "800 to 900": [4.6, 0.116, 0.7, 0.17, 5.3], "900 to 1000": [4.7, 0.097, 0.5, 0.14, 11.3], "1000 to 1100": [6.1, 0.153, 0.7, 0.15, 20.1], "1100 to 1200": [6.0, 0.205, 0.7, 0.16, 12.9], "1200 to 1300": [2.1, 0.137, 0.1, 0.08, 7.2], "1300 to 1400": [2.5, 0.16, 0.1, 0.08, 9.6], "1400 to 1500": [2.8, 0.219, 0.1, 0.07, 10.0], "1500 to 1600": [0.6, 0.095, 0.0, 0.04, 1.5], "1700 to 1800": [0.1, 0.002, 0.0, 0.02, 0.1], "1900 to 2000": [0.1, 0.016, 0.0, 0.02, 0.5]}}, "dielectric_response": {"method": "Perturbation theory in r²SCAN+rVV10 by our DFT code, on a shifted 2×2×2 mesh, with the ions' part from the harmonic modes at Γ. One soft mode can dominate that part in a cell, so these are medians over every cell.", "known_error": "These weren't themselves checked against measurements. In 356 oxide cells both constants were a median 2% above those of a method in VASP, whose static constant erred by about 25% against measured oxides. That one was 1.6 to 1.8 times too high for five of nine films with much La or Zr, and only 0.4 to 0.6 of the four highest measured constants, those of Nb₂O₅, SrTa₂O₆, LaLuO₃ and a bismuth borate.", "electronic_dielectric_constant": 2.28, "static_dielectric_constant": 5.21, "mean_born_charges_e": {"B": 2.18, "O": -1.61, "Si": 3.21, "Sr": 2.41}}, "notes_on_the_results": {"caution": ["In these cells, as last relaxed in r²SCAN+rVV10 by our DFT code, boron has only two neighbours within 2 Å at 2 of 80 sites. The learned potential's fast quench often leaves such atoms, which a real glass needn't have. In r²SCAN+rVV10, cells with them typically have a harmonic mode at 1,800 to 2,100 cm⁻¹, which cells without them lack."]}, "run_times": ["r²SCAN+rVV10 relaxation, perturbation theory with a field and Allen–Feldman sums in our DFT code, 6 runs (97 to 103 atoms): 395 to 487 s each on 16 vCPUs (AMD EPYC)."]}